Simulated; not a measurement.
{"formula": "PbBi2Fe2TiO9", "space_group": "Cmm2", "property": "electric field gradients and quadrupole couplings", "method": {"name": "r²SCAN+U (U = 2.5 eV on Fe and 1.4 eV on Ti)", "program": "dft", "known_error": "In our tests on 74 crystals, none a known magnet or with a U, 83 quadrupole couplings lay typically 10% from the measured ones, but small ones can be far off, and in four salts with nearly degenerate d orbitals Fe's Mössbauer splittings were mostly 1.6 to 3 times too large."}, "notes": ["The gradients are for atoms at rest. Vzz is the tensor's principal value of largest size. A coupling is the size of eQVzz/h, for the isotope's tabulated quadrupole moment Q (Stone, IAEA, INDC(NDS)-0833, 2021, and for Bi arXiv:2503.19488). A site's number counts its element's sites in the structure's order. The gradients are calculated with harder PAW data than usual, which can change the gradients at elements other than Bi by about a tenth.", "Spin–orbit coupling is left out, which can move the gradients at and beside Pb and Bi. In our tests it moved some heavy elements' by next to nothing, and Bi's in Bi₂Se₃ by over half.", "The gradients are those of the magnetic state, whose order, uneven filling of the orbitals or slight distortion can give a site a gradient or an asymmetry that the structure's symmetry forbids. Where it makes a site's atoms differ, the largest is given. An NQR line leaves out the hyperfine field of that order, which would split it.", "The remaining notes are on the crystal's structure and ground state.", "In our tests on oxides, the gap in r²SCAN with a U missed measured ones by 0.5 eV on average, and was about as often too wide as too narrow.", "With spin–orbit coupling a gap in r²SCAN+U is usually too narrow, so it needn't be nearer the real one than the gap without.", "r²SCAN+U can choose the wrong magnetic order, or give one to a crystal that really has none."], "structure": {"cell": {"a": 5.34, "b": 15.962, "c": 4.717}, "sites": [["Pb", "2a", 0, 0, 0], ["Bi", "4e", 0, 0.3265, 0.0266], ["Fe", "4e", 0, 0.1648, 0.4568], ["Ti", "2b", 0, 0.5, 0.4454], ["O", "2b", 0, 0.5, 0.8147], ["O", "4c", 0.25, 0.25, 0.3117], ["O", "4e", 0, 0.1806, 0.8424], ["O", "8f", 0.2439, 0.4157, 0.3226]], "relaxed_in": "r²SCAN+U (U = 2.5 eV on Fe and 1.4 eV on Ti)", "starting_structure": "a calculated one from the Alexandria database"}, "values": {"sites": {"Pb": {"Vzz_1e21_V_per_m2": -14.7, "asymmetry": 0.18}, "Bi": {"Vzz_1e21_V_per_m2": -25.8, "asymmetry": 0.15, "Vzz_axis": "at 38° to its shortest bond (to O)", "isotope": "209Bi", "quadrupole_coupling_size_MHz": 263, "highest_NQR_line_MHz": 43.7}, "Fe": {"Vzz_1e21_V_per_m2": -4.74, "asymmetry": 0.47}, "Ti": {"Vzz_1e21_V_per_m2": 1.46, "asymmetry": 0.72, "isotope": "49Ti", "quadrupole_coupling_size_MHz": 8.73, "highest_NQR_line_MHz": 1.77}, "O1": {"Vzz_1e21_V_per_m2": -0.93, "asymmetry": 0.15, "isotope": "17O", "quadrupole_coupling_size_MHz": 0.579, "highest_NQR_line_MHz": 0.173}, "O2": {"Vzz_1e21_V_per_m2": 1.31, "asymmetry": 0.48, "isotope": "17O", "quadrupole_coupling_size_MHz": 0.813, "highest_NQR_line_MHz": 0.234}, "O3": {"Vzz_1e21_V_per_m2": 1.63, "asymmetry": 0.74, "isotope": "17O", "quadrupole_coupling_size_MHz": 1.01, "highest_NQR_line_MHz": 0.279}, "O4": {"Vzz_1e21_V_per_m2": -1.68, "asymmetry": 0.77, "isotope": "17O", "quadrupole_coupling_size_MHz": 1.04, "highest_NQR_line_MHz": 0.286}}}, "ground_state": {"method": "r²SCAN+U", "program": "dft", "energy_above_hull_meV_per_atom": 17, "magnetic_order": "antiferromagnetic"}, "notes_on_the_results": {"notes": ["By Löwdin's projections, Bi's p orbital along the axis of Vzz holds 0.60 electrons, and the two across it 0.53 each on average. These counts move charge from anions to cations, so they compare only between sites with like neighbours, and to about 0.03 electron. In our tests an imbalance of under 0.2 electron followed the gradient poorly."]}, "run_times": {"this_property": ["r²SCAN+U single point with electric field gradients (15 atoms, 192 k-points, spin-polarised, 800 eV cutoff): 1.9 min on 16 vCPUs (Intel Xeon).", "r²SCAN+U single point (15 atoms, 192 k-points, spin-polarised): 66 s on 16 vCPUs (Intel Xeon).", "Together these used 47 vCPU-minutes."]}}